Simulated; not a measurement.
{"title": "A matched pair for the selective deposition of Ru: Ru(EtCp)₂, with SiMe₃(NMe₂) as the inhibitor, on O-covered Mo and on SiOCH", "precursor": "Ru(EtCp)₂ [bis(ethylcyclopentadienyl)ruthenium]", "inhibitor": "SiMe₃(NMe₂) [(dimethylamino)trimethylsilane]", "co-reactant": "H₂ [hydrogen]", "series": ["Selective deposition: Ru(EtCp)₂ [bis(ethylcyclopentadienyl)ruthenium], after SiMe₃(NMe₂) [(dimethylamino)trimethylsilane], on two surfaces. The first is each member in turn, and the second is methylated amorphous SiO₂ (a model of SiOCH), with 2.8 Si–CH₃ and 1.4 OH per nm²"], "method": "Plane-wave PAW DFT, on periodic slabs. Learned potentials quenched any glass and proposed the poses and paths, and r²SCAN+rVV10 refined the lowest, so it gives the structures, bond lengths and charges. The other functionals' energies are single points on those structures, with hybrids only where the slab has a gap. A lower pose or path may exist, and only a few sorts of first reaction were searched. On a layer those were up to three sorts at what is left of the surface, and one attack on the inhibitor.", "known_errors": "Such calculations failed our test of whether they predict a measured selectivity. A kinetic rule, which we fixed beforehand, turned their energies into a call of growth on one surface, on the other, or with no selectivity. It was right for 22 of 50 published cases (44%), where always saying “no selectivity” is right for 25. Of the 25 selective cases it got 6 and had 3 backwards, and it called 9 of the other 25 selective. Where all the functionals agreed it was right for 19 of 38. On 24 further cases it got 11, as does that same guess. This tests the slabs, the energies and that rule together, and says nothing of any one energy's accuracy. The simpler comparisons of rates that are given here weren't tested themselves, and neither they nor the methods' agreement should be read as a forecast of whether or where a film grows. Each surface is one small, ideal patch, which is taken to stay as it is. A rate is that of the most reactive site that was found, however scarce, so a face with few such sites can seem as reactive as one with many. Steps, grain boundaries, dirt, later reactions, the precursor's decomposition in the gas and the growth of nuclei are left out, so a ratio of first steps' rates isn't a film's selectivity. This method's transition states missed our check against measurements: r²SCAN+rVV10 put 18 of 19, mostly of small molecules on silicon and metals, lower against the gas than experiments do, and was off by 0.38 eV on average (76% of their mean size, or 3.7 decades in a rate at 250 °C), and rev-vdW-DF2 by 0.30 eV (59%). A second check judged r²SCAN+rVV10's mean errors by pass marks that we fixed beforehand. Its measurements are mostly of small molecules, and its desorptions mostly of weakly bound ones, near 200 K. The 55 free-energy barriers to desorption from metals were 22% off, mostly too high, which passes, but is no better than guessing one value for all (rev-vdW-DF2 was 30% off, mostly too low, and misses). Without Au and Ag r²SCAN+rVV10's error is 32%, which would miss. The 31 on bare oxides and graphite were 18% off, which passes (rev-vdW-DF2 was 29% off, and misses). The 20 prefactors of desorption were 1.5 decades off, mostly too high, which only just passes, but is no better than guessing one value for all. The 16 free-energy barriers to a first reaction on metals were 26% off, mostly too low, which misses (rev-vdW-DF2 was 26% off, mostly too low, and misses). The 14 free-energy barriers to a layer's decomposition on metals were 51% off, mostly too high, which misses, and is no better than guessing one value for all (rev-vdW-DF2 was 50% off, and misses). The worst was four times too high, in a perfect layer that left its fragments no free site, and 3 more layers gave no value. The 10 chances that a precursor reacts at a collision were 4.2 decades off, too high in 8, which misses, and is no better than guessing one value for all (rev-vdW-DF2 was 4.0 decades off, too high in 8, and misses). About half of those references are our estimates from the dose that saturates a face, whereas the calculation is for its best site. The 12 chances that H₂ or CH₄ reacts at a collision with a metal were 1.6 decades off, too high in 12, which passes (rev-vdW-DF2 was 1.0 decades off, too high in 10, and passes). The 43 full layers' densities were 27% off, which misses. On metals the outcome was right for 42 of 43 molecules that react on heating, and 18 of 27 that leave whole, which misses. Another 5 of its slowest cases hadn't ended. No rate was checked for a precursor of Mo, Ru or Hf, on a native oxide, or for any precursor on a layer. The SiOCH slab may not be in its lowest form. ", "definitions": "Energies are electronic ones, in eV, with no zero-point term. A binding energy, a top and a reaction energy count from the surface and the molecule apart, and are negative where they lie lower. A reaction's top is its highest saddle, or what stands in for one, and its products may lie higher still. Its barrier is that top above the whole molecule's bound state, as it's given. No barrier was searched between that state and the gas or a path's start, so the desorption barrier is taken as the binding's size. A reaction's values are those of the site where its path was followed, and its product may lie lower at another. A table of the fastest reaction's rates takes each method's own fastest at each temperature. But on a layer each reaction's way in from the gas was followed too, and gives the top where it's the harder step. A layer's loss counts from the intact layer, with any co-reactant apart. It's that of one of the better-held molecules, so a weaker one may go sooner, and the last ones later. A method that has no value for it is given r²SCAN+rVV10's in the fates. Those and the uptakes are a freshly dosed layer's, before any co-reactant. A star marks what is bound to the surface, and ·H a molecule or ligand that has taken up a hydrogen.", "rates": {"about": "Rates are by transition-state theory, from each named method's energies on r²SCAN+rVV10's structures, with a value for each temperature. The spread is the range of the methods' logarithms. rev-vdW-DF2 and optB88-vdW are close kin, so their agreement shows little. Gases are ideal, with their translation, rigid rotation, symmetry number and spin. Calculated vibrations are r²SCAN+rVV10's harmonic ones, of the whole molecule and of the surface's light atoms that it engages. A small imaginary one counts as real, and any under 50 cm⁻¹ is raised to that. Estimated vibrations come from a rule of ours, which turns a gas's rigid motions into soft vibrations and is fitted to calculated ones, so their prefactors are only typical ones. On 919 calculated states, most of them outside that fit, it misses the free energy's thermal part by 12% on average (about 13-fold in a rate at 280 °C), and by far more with bulky ligands, so it's shifted to match a like calculated state where there is one. For a bulky precursor that is bonded or reacting on an insulator's layer, that shift instead comes from fits of ours to how tightly its structure is held, made on about 4,000 calculated states. With each face left out in turn, they miss those states' thermal part by 5% on average (about threefold in a rate at 250 °C). They're less sure in the most crowded states, and at a top that is no saddle. On a conductor's layer the same fits are used, and are less sure, since they were made on insulators. They're corrected there by half of their mean miss on the clean face, for that precursor or else for others. Every site is taken to cover 0.2 nm², to match the calculated one, to ignore its neighbours and to trap each molecule that strikes it while it's empty. Desorption follows from that by detailed balance. “At once” marks a constant over kT/h, about 10¹³ s⁻¹, where this theory fails and no spread is given. A reaction's rate is how fast an unreacted site is converted for good, if that were its only reaction. A product can fall back until its by-product leaves, or until a further step uses it up, which is assumed to take a second. Only the time that a site spends unreacted is counted, so a rate can exceed that step's. A layer's group that leaves as a molecule counts as lost only once it's in the gas. An H atom that splits off an arriving molecule on a metal is assumed not to return. The rate includes the wait for a molecule, so it can't exceed the collisions, and methods that all reach that limit may still differ on the barrier. Tunnelling, other conformers and a weakly bound molecule's free gliding are left out, so the spread isn't the whole error. These are single steps on an ideal face, and not rates of growth.", "celsius": [150, 250, 350], "pressures_Pa": {"precursor": 10, "inhibitor": 100, "co-reactant": 100}}, "surfaces": {"O-covered Mo": {"is": "Mo(110), with half a layer of O in threefold hollows (2×1)", "note": "The pattern of O is borrowed from W(110).", "work_function_eV": {"r²SCAN+rVV10": 5.17}}, "SiOCH": {"is": "methylated amorphous SiO₂ (a model of SiOCH), with 2.8 Si–CH₃ and 1.4 OH per nm²", "note": "This is one patch of 1.5 nm² of one glass, whose sites differ from each other and from other patches'. It has strained small rings, and hollows about 5 Å deep. Its methyls are all on top, where a real low-k film also has them inside, and often pores.", "slab's_band_edges_from_the_vacuum_eV": {"r²SCAN+rVV10": {"highest_filled": -7.73, "lowest_empty": -1.43}, "HSE06-D3(BJ)": {"highest_filled": -8.57, "lowest_empty": -1.24}}}}, "precursor_on_the_clean_surfaces": {"O-covered Mo": {"cell": "1.12 nm², 72 atoms before the gas, 3×3 k-points and 540 eV", "whole_molecule": {"held_by": "no bond or hydrogen bond, going by distances", "shortest_distances_Å": {"its H to the face's Mo": 2.68}, "bader_charge_of_the_bound_molecule_e": 0.08, "binding_energy_eV": {"r²SCAN+rVV10": -1.14, "rev-vdW-DF2": -0.93, "optB88-vdW": -1.17, "spread": "0.24 eV (21%)"}, "vibrations": "calculated", "desorption": {"log10_prefactor_per_second_at_250_C": 17.4, "log10_rate_constant_per_second": {"r²SCAN+rVV10": [4.9, 7.3, 8.9], "rev-vdW-DF2": [7.4, 9.3, 10.6], "optB88-vdW": [4.5, 7.0, 8.6], "spread": [2.9, 2.3, 2.0]}}}, "fastest_reaction_by_r²SCAN+rVV10_at_250_C": {"equation": "Ru(EtCp)₂ → C₁₄H₁₇Ru* + H*, by C–H scission, on the face's metal atoms", "doubts": ["Some of these results are doubtful; see the notes after them."], "sort": "scission of one of its C–H bonds on the face's metal atoms", "lengths_at_its_top_Å": {"C–H, parting": 1.51}, "bader_charge_of_the_gas's_atoms_at_its_end_e": -0.67, "barrier_eV": {"r²SCAN+rVV10": 0.71, "rev-vdW-DF2": 0.7, "optB88-vdW": 0.79, "spread": "0.09 eV (13%)"}, "reaction_energy_eV": {"r²SCAN+rVV10": -1.32, "rev-vdW-DF2": -1.03, "optB88-vdW": -1.15, "spread": "0.29 eV (22%)"}, "vibrations": "calculated", "log10_prefactor_per_second_at_250_C": 12.6, "notes_on_the_results": {"doubts": ["By r²SCAN+rVV10 at 250 °C its H could return within a second, so its rate holds only if that H is carried off."]}}, "log10_rate_of_the_fastest_reaction_per_site_per_second": {"r²SCAN+rVV10": [4.1, 3.7, 3.1], "rev-vdW-DF2": [2.6, 1.9, 1.5], "optB88-vdW": [3.9, 3.4, 2.7], "spread": [1.5, 1.8, 1.6]}, "other_reactions": [{"equation": "Ru(EtCp)₂ → C₁₄H₁₇Ru* + H*, by C–H scission, with the H going to the face's O", "doubts": ["Some of these results are doubtful; see the notes after them."], "r²SCAN+rVV10": {"reaction_energy_eV": -0.97}, "notes_on_the_results": {"doubts": ["At 250 °C its product mostly falls back.", "On its path the molecule comes near its periodic image, so the values include that contact."]}}, {"equation": "Ru(EtCp)₂ → Ru(EtCp)* + EtCp*", "doubts": ["Some of these results are doubtful; see the notes after them."], "r²SCAN+rVV10": {"reaction_energy_eV": -0.83}, "notes_on_the_results": {"doubts": ["At 250 °C its product mostly falls back.", "One of its bonds parts where no saddle was located, so its saddle is that of another stage.", "On its path the molecule comes near its periodic image, so the values include that contact.", "Its reaction energy is that of a lower form of the product, to which no way was calculated."]}}]}, "SiOCH": {"cell": "1.45 nm², 109 atoms before the gas, 1×1 k-points and 540 eV", "whole_molecule": {"held_by": "no bond or hydrogen bond, going by distances", "shortest_distances_Å": {"its C to the face's H": 2.1}, "bader_charge_of_the_bound_molecule_e": 0.03, "binding_energy_eV": {"r²SCAN+rVV10": -0.84, "rev-vdW-DF2": -0.77, "optB88-vdW": -1.1, "HSE06-D3(BJ)": -0.97, "ωB97M-V": -0.9, "spread": "0.33 eV (39%)"}, "vibrations": "calculated", "desorption": {"log10_prefactor_per_second_at_250_C": 17.3, "log10_rate_constant_per_second": {"r²SCAN+rVV10": [8.6, 10.3, 11.4], "rev-vdW-DF2": [9.3, 10.9, 11.9], "optB88-vdW": [5.5, 7.8, 9.3], "HSE06-D3(BJ)": [7.0, 9.0, 10.3], "ωB97M-V": [7.8, 9.6, 10.8], "spread": [3.8, 3.1, 2.6]}}}, "fastest_reaction_by_r²SCAN+rVV10_at_250_C": {"equation": "O–H* + Ru(EtCp)₂ → O–Ru(EtCp)* + EtCpH", "doubts": ["Some of these results are doubtful; see the notes after them."], "sort": "exchange of its EtCp with the face's O–H", "lengths_at_its_top_Å": {"O–H, parting": 1.24, "H–C, forming": 1.35, "Ru–O, forming": 2.17}, "barrier_eV": {"r²SCAN+rVV10": 2.02, "rev-vdW-DF2": 1.98, "optB88-vdW": 1.91, "HSE06-D3(BJ)": 2.21, "ωB97M-V": 2.35, "spread": "0.44 eV (22%)"}, "reaction_energy_with_the_by_product_in_the_gas_eV": {"r²SCAN+rVV10": 1.98, "rev-vdW-DF2": 1.89, "optB88-vdW": 1.57, "HSE06-D3(BJ)": 1.96, "ωB97M-V": 2.02, "spread": "0.45 eV (23%)"}, "desorption_barrier_of_the_by_product_eV": {"r²SCAN+rVV10": 1.73, "rev-vdW-DF2": 1.62, "optB88-vdW": 1.71, "HSE06-D3(BJ)": 1.57, "ωB97M-V": 1.57, "spread": "0.16 eV (9%)"}, "vibrations": "calculated", "log10_prefactor_per_second_at_250_C": 12.2, "notes_on_the_results": {"doubts": ["A stretch of its way has no located saddle, and a higher one may lie there."]}}, "log10_rate_of_the_fastest_reaction_per_site_per_second": {"r²SCAN+rVV10": [-18.6, -14.5, -11.5], "rev-vdW-DF2": [-17.8, -13.6, -10.9], "optB88-vdW": [-13.9, -10.6, -8.3], "HSE06-D3(BJ)": [-18.7, -14.3, -11.4], "ωB97M-V": [-19.5, -15.1, -12.5], "spread": [5.6, 4.5, 4.2]}}}, "inhibitor_on_the_clean_surfaces": {"O-covered Mo": {"cell": "1.12 nm², 72 atoms before the gas, 3×3 k-points and 540 eV", "whole_molecule": {"held_by": "no bond or hydrogen bond, going by distances", "shortest_distances_Å": {"its N to the face's Mo": 2.72}, "its_most_stretched_bond": "Si–N, by 5%", "bader_charge_of_the_bound_molecule_e": 0.1, "binding_energy_eV": {"r²SCAN+rVV10": -0.93, "rev-vdW-DF2": -0.72, "optB88-vdW": -0.9, "spread": "0.21 eV (23%)"}, "vibrations": "calculated", "desorption": {"log10_prefactor_per_second_at_250_C": 19.1, "log10_rate_constant_per_second": {"r²SCAN+rVV10": [9.4, 11.3, 12.5], "rev-vdW-DF2": [11.9, "at once", "at once"], "optB88-vdW": [9.7, 11.5, 12.7], "spread": [2.5, null, null]}}}, "fastest_reaction_by_r²SCAN+rVV10_at_250_C": {"equation": "SiMe₃(NMe₂) → C₅H₁₄NSi* + H*, by C–H scission, on the face's metal atoms", "doubts": ["Some of these results are doubtful; see the notes after them."], "sort": "scission of one of its C–H bonds on the face's metal atoms", "lengths_at_its_top_Å": {"C–H, parting": 1.98}, "bader_charge_of_the_gas's_atoms_at_its_end_e": 0.09, "barrier_eV": {"r²SCAN+rVV10": 0.48, "rev-vdW-DF2": 0.33, "optB88-vdW": 0.38, "spread": "0.15 eV (31%)"}, "top_eV": {"r²SCAN+rVV10": -0.45, "rev-vdW-DF2": -0.4, "optB88-vdW": -0.52, "spread": "0.12 eV (27%)"}, "vibrations": "calculated", "log10_prefactor_per_second_at_250_C": 14.7, "notes_on_the_results": {"doubts": ["By r²SCAN+rVV10 at 250 °C its H could return within a second, so its rate holds only if that H is carried off.", "Its reaction energy is that of a lower form of the product, to which no way was calculated."]}}, "log10_rate_of_the_fastest_reaction_per_site_per_second": {"r²SCAN+rVV10": [5.3, 5.0, 4.4], "rev-vdW-DF2": [5.2, 4.6, 4.0], "optB88-vdW": [5.4, 5.2, 4.8], "spread": [0.2, 0.6, 0.8]}, "other_reactions": [{"equation": "SiMe₃(NMe₂) → SiMe₃* + NMe₂*"}]}, "SiOCH": {"cell": "1.45 nm², 109 atoms before the gas, 1×1 k-points and 540 eV", "whole_molecule": {"held_by": "1 hydrogen bond between its N and the face's H", "shortest_distances_Å": {"its N to the face's H": 1.68}, "bader_charge_of_the_bound_molecule_e": 0.08, "binding_energy_eV": {"r²SCAN+rVV10": -0.84, "rev-vdW-DF2": -0.79, "optB88-vdW": -0.98, "HSE06-D3(BJ)": -0.88, "ωB97M-V": -0.82, "spread": "0.19 eV (23%)"}, "vibrations": "calculated", "desorption": {"log10_prefactor_per_second_at_250_C": 18.2, "log10_rate_constant_per_second": {"r²SCAN+rVV10": [9.3, 11.0, 12.2], "rev-vdW-DF2": [9.9, 11.5, 12.6], "optB88-vdW": [7.6, 9.7, 11.0], "HSE06-D3(BJ)": [8.8, 10.6, 11.8], "ωB97M-V": [9.5, 11.2, 12.3], "spread": [2.3, 1.8, 1.6]}}}, "fastest_reaction_by_r²SCAN+rVV10_at_250_C": {"equation": "O–H* + SiMe₃(NMe₂) → O–SiMe₃* + HNMe₂", "sort": "exchange of its NMe₂ with the face's O–H", "lengths_at_its_top_Å": {"O–H, parting": 1.65, "H–N, forming": 1.05, "Si–O, forming": 2.31}, "barrier_eV": {"r²SCAN+rVV10": 0.56, "rev-vdW-DF2": 0.52, "optB88-vdW": 0.49, "HSE06-D3(BJ)": 0.58, "ωB97M-V": 0.5, "spread": "0.09 eV (16%)"}, "top_eV": {"r²SCAN+rVV10": -0.28, "rev-vdW-DF2": -0.27, "optB88-vdW": -0.49, "HSE06-D3(BJ)": -0.3, "ωB97M-V": -0.32, "spread": "0.22 eV (79%)"}, "reaction_energy_with_the_by_product_in_the_gas_eV": {"r²SCAN+rVV10": -1.0, "rev-vdW-DF2": -0.93, "optB88-vdW": -1.06, "HSE06-D3(BJ)": -1.07, "ωB97M-V": -1.02, "spread": "0.14 eV (14%)"}, "desorption_barrier_of_the_by_product_eV": {"r²SCAN+rVV10": 0.41, "rev-vdW-DF2": 0.4, "optB88-vdW": 0.57, "HSE06-D3(BJ)": 0.46, "ωB97M-V": 0.45, "spread": "0.17 eV (41%)"}, "vibrations": "calculated", "log10_prefactor_per_second_at_250_C": 11.9}, "log10_rate_of_the_fastest_reaction_per_site_per_second": {"r²SCAN+rVV10": [0.6, 0.3, 0.0], "rev-vdW-DF2": [0.5, 0.2, 0.0], "optB88-vdW": [3.0, 2.2, 1.7], "HSE06-D3(BJ)": [0.8, 0.4, 0.2], "ωB97M-V": [1.1, 0.6, 0.4], "spread": [2.5, 2.0, 1.7]}}}, "inhibitor_layers": {"O-covered Mo": {"form": "a layer of SiC₃H₉ and C₂H₆N from SiMe₃(NMe₂), held by Si–O bonds (SiMe₃(NMe₂) → SiC₃H₉* + C₂H₆N*)", "doubts": ["Some of these results are doubtful; see the notes after them."], "molecules_in_the_cell": 2, "molecules_per_nm2": 1.1, "height_Å": 3.8, "bonds_to_the_face_of_its_largest_fragment": {"Si–O": {"for_each_molecule": 1.0, "mean_Å": 1.7}}, "share_of_the_face_hidden_from_above": 0.6, "widest_opening_from_above_Å": 3.1, "widest_opening_with_one_missing_Å": 8.4, "energy_of_adding_the_first_eV": {"r²SCAN+rVV10": -2.2, "rev-vdW-DF2": -1.95, "optB88-vdW": -2.1, "spread": "0.25 eV (11%)"}, "loss_by_heat": {"equation": "C₃H₉Si* → CH₃* + C₂H₆Si*", "doubts": ["Only the scission of one of each molecule's Si–C bonds was searched. Its other bonds may part far sooner.", "Some of these results are doubtful; see the notes after them."], "top_eV": {"r²SCAN+rVV10": 2.3, "rev-vdW-DF2": 2.2, "optB88-vdW": 2.28, "spread": "0.10 eV (4%)"}, "reaction_energy_eV": {"r²SCAN+rVV10": 0.81, "rev-vdW-DF2": 0.81, "optB88-vdW": 0.94, "spread": "0.13 eV (16%)"}, "vibrations": "estimated", "log10_rate_of_crossing_its_top_per_molecule_per_second": {"r²SCAN+rVV10": [-14.5, -9.1, -5.5], "rev-vdW-DF2": [-13.2, -8.1, -4.7], "optB88-vdW": [-14.2, -9.0, -5.3], "spread": [1.3, 1.0, 0.8]}, "notes_on_the_results": {"doubts": ["Its top has no imaginary vibration among the atoms that were moved, so it's very flat, or needs more of the face to move.", "In C₃H₉Si* → CH₃* + C₂H₆Si* nothing was followed to the gas. Its products lie where the path ended, which may be far above their lowest places. So the molecule may decompose nearly as fast as it crosses that top."]}}, "notes_on_the_results": {"doubts": ["Its first molecule's energy is -2.20 eV in r²SCAN+rVV10, where the separate calculation of its reactions on the clean face gave -1.70, at another site or in another pose or cell."]}}, "SiOCH": {"form": "a layer of SiC₃H₉ from SiMe₃(NMe₂), held by Si–O bonds, in place of some of the face's H (SiMe₃(NMe₂) + H* → SiC₃H₉* + C₂H₇N)", "doubts": ["Some of these results are doubtful; see the notes after them."], "molecules_in_the_cell": 1, "molecules_per_nm2": 0.7, "height_Å": 3.1, "bonds_to_the_face": {"Si–O": {"for_each_molecule": 1.0, "mean_Å": 1.65}}, "share_of_the_face_hidden_from_above": 0.2, "widest_opening_from_above_Å": 10.4, "face's_protons_left_in_the_cell": {"O–H": 1}, "energy_of_adding_the_first_eV": {"r²SCAN+rVV10": -1.0, "rev-vdW-DF2": -0.94, "optB88-vdW": -1.09, "HSE06-D3(BJ)": -1.1, "ωB97M-V": -1.03, "spread": "0.16 eV (16%)"}, "loss_by_H₂": {"equation": "C₃H₉Si* + H₂ → C₃H₁₀Si + H*", "top_eV": {"r²SCAN+rVV10": 2.55, "rev-vdW-DF2": 2.48, "optB88-vdW": 2.53, "HSE06-D3(BJ)": 2.57, "ωB97M-V": 2.67, "spread": "0.19 eV (7%)"}, "reaction_energy_with_the_by_product_in_the_gas_eV": {"r²SCAN+rVV10": 1.37, "rev-vdW-DF2": 1.31, "optB88-vdW": 1.5, "HSE06-D3(BJ)": 1.38, "ωB97M-V": 1.38, "spread": "0.19 eV (14%)"}, "vibrations": "calculated", "log10_rate_per_molecule_per_second": {"r²SCAN+rVV10": [-27.3, -21.4, -17.4], "rev-vdW-DF2": [-26.5, -20.7, -16.8], "optB88-vdW": [-27.1, -21.2, -17.2], "HSE06-D3(BJ)": [-27.5, -21.5, -17.5], "ωB97M-V": [-28.8, -22.6, -18.4], "spread": [2.3, 1.9, 1.6]}}, "notes_on_the_results": {"doubts": ["The layer that we call full hides 20% of the face, not counting the face's own groups, and has an opening 10.4 Å wide. One more molecule can be added, and only our criterion on its energy stops the layer there."]}}}, "precursor_on_a_full_layer": {"O-covered Mo": {"note": "These take the layer as given, though r²SCAN+rVV10 doesn't show it to stay at 350 °C.", "cell": "1.82 nm², with 161 atoms in the slab and its layer, 2×2 k-points and a cutoff of 540 eV", "not_searched": ["The clean face's reaction Ru(EtCp)₂ → Ru(EtCp)* + EtCp* wasn't searched here.", "The clean face's reaction Ru(EtCp)₂ → C₁₄H₁₇Ru* + H*, by C–H scission, with the H going to the face's O wasn't searched here."], "whole_molecule": {"held_by": "no bond or hydrogen bond, going by distances", "shortest_distances_Å": {"its H to the face's O": 2.22}, "height_of_its_Ru_above_the_undisturbed_layer's_highest_heavy_atom_Å": 1.5, "bader_charge_of_the_bound_molecule_e": 0.01, "binding_energy_eV": {"r²SCAN+rVV10": -0.92, "rev-vdW-DF2": -0.79, "optB88-vdW": -1.09, "spread": "0.30 eV (33%)"}, "vibrations": "estimated", "desorption": {"log10_prefactor_per_second_at_250_C": 18.2, "log10_rate_constant_per_second": {"r²SCAN+rVV10": [8.6, 10.4, 11.7], "rev-vdW-DF2": [10.2, 11.7, 12.8], "optB88-vdW": [6.5, 8.8, 10.3], "spread": [3.7, 2.9, 2.5]}}}, "fastest_reaction_by_r²SCAN+rVV10_at_250_C": {"equation": "Ru(EtCp)₂ → C₁₄H₁₇Ru* + H*, by C–H scission, on the face's metal atoms", "doubts": ["Some of these results are doubtful; see the notes after them."], "sort": "scission of one of its C–H bonds on the face's metal atoms", "lengths_at_its_top_Å": {"C–H, parting": 1.59}, "barrier_eV": {"r²SCAN+rVV10": 1.29, "rev-vdW-DF2": 1.39, "optB88-vdW": 1.47, "spread": "0.18 eV (14%)"}, "top_eV": {"r²SCAN+rVV10": 0.36, "rev-vdW-DF2": 0.6, "optB88-vdW": 0.38, "spread": "0.24 eV (67%)"}, "reaction_energy_eV": {"r²SCAN+rVV10": 0.0, "rev-vdW-DF2": 0.27, "optB88-vdW": 0.03, "spread": "0.27 eV"}, "vibrations": "estimated", "log10_prefactor_per_second_at_250_C": 12.6, "notes_on_the_results": {"doubts": ["By r²SCAN+rVV10 at 250 °C its H could return within a second, so its rate holds only if that H is carried off.", "Its saddle wasn't followed down to the reactants and the products.", "The search moved inhibitors by up to 3.3 Å across the face, and the energies include that. No barrier to those moves was calculated, so the layer may block more than this shows."]}}, "log10_rate_of_the_fastest_reaction_per_site_per_second": {"r²SCAN+rVV10": [-5.3, -4.7, -4.2], "rev-vdW-DF2": [-8.1, -6.9, -6.1], "optB88-vdW": [-5.5, -4.8, -4.3], "spread": [2.8, 2.2, 1.9]}}, "SiOCH": {"cell": "1.45 nm², with 121 atoms in the slab and its layer, 1×1 k-points and a cutoff of 540 eV", "whole_molecule": {"held_by": "no bond or hydrogen bond, going by distances", "shortest_distances_Å": {"its C to the face's H": 2.61}, "height_of_its_Ru_above_the_undisturbed_layer's_highest_heavy_atom_Å": 0.3, "bader_charge_of_the_bound_molecule_e": 0.01, "binding_energy_eV": {"r²SCAN+rVV10": -0.72, "rev-vdW-DF2": -0.67, "optB88-vdW": -0.98, "HSE06-D3(BJ)": -0.82, "ωB97M-V": -0.82, "spread": "0.31 eV (43%)"}, "vibrations": "estimated", "desorption": {"log10_prefactor_per_second_at_250_C": 18.2, "log10_rate_constant_per_second": {"r²SCAN+rVV10": [10.9, 12.4, "at once"], "rev-vdW-DF2": [11.6, 12.9, "at once"], "optB88-vdW": [7.9, 9.9, 11.2], "HSE06-D3(BJ)": [9.7, 11.4, 12.5], "ωB97M-V": [9.7, 11.4, 12.5], "spread": [3.7, 3.0, null]}}}, "fastest_reaction_by_r²SCAN+rVV10_at_250_C": {"equation": "O–H* + Ru(EtCp)₂ → O–Ru(EtCp)* + EtCpH", "sort": "exchange of its EtCp with the face's O–H", "lengths_at_its_top_Å": {"O–H, parting": 1.26, "H–C, forming": 1.35, "Ru–O, forming": 2.14}, "barrier_eV": {"r²SCAN+rVV10": 2.51, "rev-vdW-DF2": 2.48, "optB88-vdW": 2.36, "HSE06-D3(BJ)": 2.73, "ωB97M-V": 2.84, "spread": "0.48 eV (19%)"}, "top_eV": {"r²SCAN+rVV10": 1.79, "rev-vdW-DF2": 1.81, "optB88-vdW": 1.38, "HSE06-D3(BJ)": 1.9, "ωB97M-V": 2.01, "spread": "0.63 eV (35%)"}, "reaction_energy_with_the_by_product_in_the_gas_eV": {"r²SCAN+rVV10": 2.46, "rev-vdW-DF2": 2.47, "optB88-vdW": 2.09, "HSE06-D3(BJ)": 2.47, "ωB97M-V": 2.47, "spread": "0.38 eV (15%)"}, "desorption_barrier_of_the_by_product_eV": {"r²SCAN+rVV10": 1.43, "rev-vdW-DF2": 1.43, "optB88-vdW": 1.5, "HSE06-D3(BJ)": 1.28, "ωB97M-V": 1.28, "spread": "0.22 eV (15%)"}, "vibrations": "estimated", "log10_prefactor_per_second_at_250_C": 12.8}, "log10_rate_of_the_fastest_reaction_per_site_per_second": {"r²SCAN+rVV10": [-24.7, -19.2, -15.8], "rev-vdW-DF2": [-24.7, -19.3, -16.0], "optB88-vdW": [-20.2, -15.6, -12.7], "HSE06-D3(BJ)": [-24.8, -19.7, -16.6], "ωB97M-V": [-25.2, -20.5, -17.4], "spread": [5.0, 4.9, 4.7]}}}, "precursor_on_a_layer_with_one_molecule_missing": {"O-covered Mo": {"note": "These take the layer as given, though r²SCAN+rVV10 doesn't show it to stay at 350 °C.", "cell": "1.82 nm², with 139 atoms in the slab and its layer, 2×2 k-points and a cutoff of 540 eV", "not_searched": ["No further reaction was searched, since in the learned potential the precursor reacts freely with the face itself."], "whole_molecule": {"held_by": "no bond or hydrogen bond, going by distances", "shortest_distances_Å": {"its H to the face's Mo": 2.66}, "height_of_its_Ru_above_the_undisturbed_layer's_highest_heavy_atom_Å": 1.1, "bader_charge_of_the_bound_molecule_e": 0.01, "binding_energy_eV": {"r²SCAN+rVV10": -1.12, "rev-vdW-DF2": -0.98, "optB88-vdW": -1.29, "spread": "0.31 eV (28%)"}, "vibrations": "estimated", "desorption": {"log10_prefactor_per_second_at_250_C": 18.2, "log10_rate_constant_per_second": {"r²SCAN+rVV10": [6.2, 8.5, 10.1], "rev-vdW-DF2": [7.9, 9.9, 11.2], "optB88-vdW": [4.2, 6.9, 8.7], "spread": [3.7, 3.0, 2.5]}}}, "fastest_reaction_by_r²SCAN+rVV10_at_250_C": {"equation": "Ru(EtCp)₂ → C₁₄H₁₇Ru* + H*, by C–H scission, on the face's metal atoms", "doubts": ["Some of these results are doubtful; see the notes after them."], "sort": "scission of one of its C–H bonds on the face's metal atoms", "lengths_at_its_top_Å": {"C–H, parting": 1.5}, "barrier_eV": {"r²SCAN+rVV10": 0.81, "rev-vdW-DF2": 0.85, "optB88-vdW": 0.98, "spread": "0.17 eV (21%)"}, "top_eV": {"r²SCAN+rVV10": -0.31, "rev-vdW-DF2": -0.13, "optB88-vdW": -0.32, "spread": "0.19 eV (61%)"}, "reaction_energy_eV": {"r²SCAN+rVV10": -1.15, "rev-vdW-DF2": -0.91, "optB88-vdW": -1.07, "spread": "0.24 eV (21%)"}, "vibrations": "estimated", "log10_prefactor_per_second_at_250_C": 13.4, "notes_on_the_results": {"doubts": ["By r²SCAN+rVV10 at 250 °C its H could return within a second, so its rate holds only if that H is carried off."]}}, "log10_rate_of_the_fastest_reaction_per_site_per_second": {"r²SCAN+rVV10": [3.5, 2.7, 2.1], "rev-vdW-DF2": [1.4, 0.9, 0.6], "optB88-vdW": [3.2, 2.7, 2.1], "spread": [2.1, 1.8, 1.5]}}, "SiOCH": "The cell holds one molecule, so this is the clean surface."}, "comparison": {"about": "These are calculated steps on ideal slabs, and no forecast of whether or where a film grows, even where the methods agree. A rule that we built on such steps called 22 of 50 published cases of selective deposition rightly (44%), where always saying “no selectivity” gets 25. What follows comes from the same states as the rates above. The precursor's uptake is how often an empty site gains it for at least a second. Where the bound molecule stays that long, every collision is assumed to count, less any that a calculated saddle before that state turns back. Otherwise it's the collisions times the chance of its likeliest reaction that leaves its central atom there. It has a range where a product can fall back or carry that atom off, or where the whole molecule, if it ignored its neighbours, would fill most sites but leaves within a second, as the further step that uses that state up takes a second or no time. Where r²SCAN+rVV10 has a by-product leave within that second, its calculated exit is the further step, and gives no range. By our own criterion the inhibitor stays where a lone molecule takes the layer's form within 100 s at 100 Pa, and then can't return to the gas within a second. A form that loses an H to a metal, or an acidic one to a bare metallic nitride's N or a metal's adsorbed O (whose hop to the metal is assumed), stays instead unless it's over 0.2 eV uphill in free energy, with that H adsorbed or gone as H₂ at 0.1 Pa, and always where we lack the H's energy. The layer is then taken to be complete, unless heat removes one of its molecules, or takes one over the top of a scission on a metal (other than a β hydrogen's), within a second, which may only thin it, and the precursor then has no rate. Nor has it where a form that wouldn't last crosses such a top, or loses one of two fragments other than H, sooner than it returns to the gas. Otherwise, where no form stays the surface is taken to be clean, though a few molecules may still break there, and where only another form does, whose layer wasn't calculated, the precursor has no rate. A layer is full by our own cut-off on what a further molecule gains, and a missing molecule's site is as it was before the inhibitor came. Further bonds, cross-links and reactions of a molecule's leftover ligands are left out, and only a few sorts of loss were searched. A form that has given off a by-product is assumed not to return, though on a hydroxylated oxide it might, by taking a neighbouring OH's proton.", "the_inhibitor's_fate": {"O-covered Mo": {"note": "These leave out a possible way of decomposing, which wasn't searched.", "r²SCAN+rVV10": ["stays", "stays", "has no known fate (its layer's energies and a lone molecule's disagree)"], "rev-vdW-DF2": ["stays", "stays", "has no known fate (its layer's energies and a lone molecule's disagree)"], "optB88-vdW": ["stays", "stays", "has no known fate (its layer's energies and a lone molecule's disagree)"]}, "SiOCH": {"note": "These leave out its decomposition, which has no calculated rate.", "r²SCAN+rVV10": ["stays", "stays", "stays"], "rev-vdW-DF2": ["stays", "stays", "stays"], "optB88-vdW": ["stays", "stays", "stays"], "HSE06-D3(BJ)": ["stays", "stays", "stays"], "ωB97M-V": ["stays", "stays", "stays"]}}, "log10_of_the_precursor's_uptake_on_O-covered Mo_over_that_on_SiOCH": {"without the inhibitor": {"r²SCAN+rVV10": ["18.8 to 22.7", 18.2, 14.6], "rev-vdW-DF2": ["17.5 to 21.9", "15.6 to 17.0", "12.4 to 13.7"], "optB88-vdW": ["14.2 to 17.9", 14.0, "11.0 to 12.1"], "spread": [4.8, 4.2, 3.6]}}, "at_250_C": {"the inhibitor": "By r²SCAN+rVV10, on O-covered Mo the inhibitor stays, and on SiOCH it stays. On O-covered Mo the layer may decompose far sooner than calculated, by a scission that wasn't searched. On O-covered Mo no rate is given for the layer's loss by H₂. On SiOCH one more molecule would still lower the free energy, by about 0.4 eV, so a real layer may be denser, and may block better. On SiOCH the layer that we call full hides only 20% of the face, not counting any groups of the face's own. On SiOCH no rate is given for the layer's loss by heat.", "without the inhibitor": "By r²SCAN+rVV10, on O-covered Mo the precursor is taken up by reacting (Ru(EtCp)₂ → C₁₄H₁₇Ru* + H*, by C–H scission, on the face's metal atoms), at about 10^4 s⁻¹. On O-covered Mo that holds only if the H that it loses doesn't return. On SiOCH the precursor is taken up by reacting (O–H* + Ru(EtCp)₂ → O–Ru(EtCp)* + EtCpH), at under 10^-10 s⁻¹. On SiOCH part of that reaction's way has no calculated top, so the rate may be too high. Its calculated uptake is at least tenfold faster on O-covered Mo by all 3 methods."}}, "run_times": {"about": "Measured hours of all the calculations that this pair draws on, most of which other records share. A card is a GPU.", "programs": ["dft", "dft", "PET-MAD-S 1.6.0", "dft-python", "simple-dftd3 1.7"], "r²SCAN+rVV10": {"core_hours": 2784.2, "card_hours": 0.04}, "rev-vdW-DF2": {"core_hours": 170.62}, "optB88-vdW": {"core_hours": 183.08}, "HSE06-D3(BJ)": {"core_hours": 0.42, "card_hours": 0.15}, "ωB97M-V": {"core_hours": 1.03, "card_hours": 0.32}, "searches, and other runs": {"core_hours": 558.85, "card_hours": 0.19}}}